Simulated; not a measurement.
{"formula": "FeScF6", "space_group": "Fm-3m", "property": "altermagnetism and spin splitting", "method": {"name": "r²SCAN+U (U = 2.5 eV on Fe)", "program": "dft", "known_error": "Its classing of a given order agreed with a second analysis for all 137 antiferromagnets in our tests, so it is as sure as the calculated order and structure."}, "notes": ["In the calculated order, spins are opposed in half of the Fe–Fe pairs at 5.58 Å and in all at 7.89 Å. The real crystal's pattern can be another.", "The remaining notes are on the crystal's structure and ground state.", "In our tests on five chlorides and bromides, the gap in r²SCAN with a U was up to 1.5 eV too narrow. We have tested no fluoride, whose gap may be several eV too narrow.", "r²SCAN+U can choose the wrong magnetic order, or give one to a crystal that really has none."], "structure": {"cell": {"a": 7.892}, "sites": [["Fe", "4a", 0, 0, 0], ["Sc", "4b", 0.5, 0.5, 0.5], ["F", "24e", 0.2449, 0, 0]], "relaxed_in": "r²SCAN+U (U = 2.5 eV on Fe)", "starting_structure": "a calculated one from the Alexandria database"}, "values": {"is_altermagnet": false, "largest_spin_moment_within_a_sphere_μB": 4.12}, "ground_state": {"method": "r²SCAN+U", "program": "dft", "energy_above_hull_meV_per_atom": 12, "magnetic_order": "antiferromagnetic"}, "notes_on_the_results": {"notes": ["It isn't an altermagnet, since a translation takes one spin's atoms to the other's, which makes the two spins' bands the same at every k-point. None of the orders that were searched is one."]}}